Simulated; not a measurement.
{"formula": "UFe2Ge2", "space_group": "I4/mmm", "property": "magnetic ground state among collinear orders", "method": {"name": "r²SCAN", "program": "dft", "known_error": "On compounds of Ce, Yb and the actinides in our tests, it told rightly whether a magnet has a net moment or is an antiferromagnet in 29 of 41, and gave moments to 30 of 43 that have no magnetic order."}, "notes": ["The moments are spins alone, and a site's is that within a sphere whose radius is about 0.4 of its atom's shortest bond.", "The values with spin–orbit coupling rest on a further run, with no atom moved and the spins started along c. All the others leave it out.", "Moments that are too large can reverse the polarisation's sign, as they do in iron.", "A partly filled 5f shell has several states in r²SCAN, and a calculation can end in one that is up to 0.1 eV per atom above the lowest, with another gap and another ranking of the magnetic orders. In our tests, r²SCAN's volumes for metals with moments on uranium ran from 4% too small to 7% too large.", "The moments on uranium are the spins alone, without the orbital moment, which opposes the spin and is usually as large or larger. The real moments on uranium, and their order, may be quite different, and in many such metals they vanish.", "The fillings of the 5f orbitals in these states weren't compared, so some of the difference between them may not be a coupling of the spins.", "In our tests r²SCAN made most magnetic metals' net moments too large, a few by over half. A weak moment can be several times too large, and even a large one may not be real.", "DFT can miss strong correlation in the 5f bands of uranium, so the real states at the Fermi level may be quite different."], "caution": "Some of these results are doubtful; see the notes after them.", "values": {"magnetic_order": "ferrimagnetic", "kind_of_order_is_decided_in_this_method": true, "net_moment_μB_per_formula_unit": 2.48, "magnetisation_T": 0.34, "site_moments_μB": {"U": -2.46, "Fe": 2.78}, "spin_polarisation_at_fermi_level_percent": -44, "with_spin_orbit": {"sizes_of_spin_moments_μB": {"U": 2.28, "Fe": 2.78}, "net_spin_moment_μB_per_formula_unit": 2.7}, "without_it_on_the_same_k_points": {"sizes_of_spin_moments_μB": {"U": 2.45, "Fe": 2.79}, "net_spin_moment_μB_per_formula_unit": 2.54}, "list_of_orders": [{"order": "the ground state's order (spins opposed in none of the Fe–Fe pairs at 2.86 Å, all of the Fe–U pairs at 3.29 Å and none of the Fe–Fe pairs at 5.20 Å)", "energy_meV_per_magnetic_atom": -93}, {"order": "spins opposed in half of the Fe–Fe pairs at 2.86 Å, half of the Fe–U pairs at 3.29 Å and all of the Fe–Fe pairs at 5.20 Å", "energy_meV_per_magnetic_atom": -23}, {"order": "spins opposed in none of the Fe–Fe pairs at 2.86 Å, half of the Fe–U pairs at 3.29 Å and all of the Fe–Fe pairs at 5.20 Å", "energy_meV_per_magnetic_atom": -6.0}, {"order": "parallel spins", "energy_meV_per_magnetic_atom": 0}, {"order": "spins opposed in all of the Fe–Fe pairs at 2.86 Å, half of the Fe–U pairs at 3.29 Å and none of the Fe–Fe pairs at 5.20 Å", "energy_meV_per_magnetic_atom": 42}]}, "structure": {"cell": {"a": 4.041, "c": 10.395}, "sites": [["U", "2a", 0, 0, 0], ["Fe", "4d", 0, 0.5, 0.25], ["Ge", "4e", 0, 0, 0.3816]], "relaxed_in": "r²SCAN", "starting_structure": "a calculated one from the Materials Project"}, "measured": ["Measurements find no magnetic order (quoted by Süllow et al., arXiv:cond-mat/9611169, 1996)."], "ground_state": {"method": "r²SCAN", "program": "dft", "energy_above_hull_meV_per_atom": 0}, "notes_on_the_results": {"notes": ["By their coarse meshes of k-points, the list's energies can be several meV off.", "The polarisation is averaged over about 0.1 eV, and is negative since it favours the minority spin.", "Learned potentials relaxed some other structures of this formula and put them higher, and DFT didn't calculate them, so one may still be lower.", "Spins are parallel out to 2.86 Å, and opposed in all of the Fe–U pairs at 3.29 Å and in none of the Fe–Fe pairs at 4.04 Å.", "This is the lowest state found from 16 collinear starts. The list's distances and energies, per U or Fe atom, are from rougher runs with fewer k-points, on one structure close to the final one. With the two compared states relaxed and with the full k-points, this state lies 29 meV per U or Fe atom below parallel spins. The list leaves out further states, from +86 up."]}}